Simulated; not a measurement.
{"formula": "Zn3BeSe4", "space_group": "I-42m", "property": "point defect", "of": {"defect": "Se vacancy"}, "method": {"name": "DD-RSH-CAM supercell at one k-point, with the atoms held where r²SCAN left them after a search in PBEsol, and corrected for its size", "program": "VASP 6.6.1, with our DFT code for the band gap and the permittivities, and pydefect 0.10.1 for the correction", "known_error": "Seven anion vacancies' levels were 0.2 eV from measured ones on average."}, "notes": ["Charges from +2 to −4 were calculated, in a supercell of 48 atoms whose images lie 10.4 Å apart. There, at one mean-value k-point, away from Γ, VASP relaxed 20 defect structures with PBEsol, and then, with r²SCAN, the best at each charge that the defect held. A relaxation stops, often at its first step in the second functional, once it is predicted to gain under 4 meV more in the first or 8 meV in the second, and that gain is counted. One that runs out of steps may have up to 50 meV left. The size correction (after Kumagai and Oba) uses a static permittivity of 9.0 to 9.1 by axis.", "Only the nearest neighbours are listed, so longer bonds may be left out.", "The remaining notes are on the crystal's structure and ground state.", "The gap in r²SCAN is typically 20 to 30% too narrow, by our tests."], "structure": {"cell": {"a": 5.542, "c": 11.049}, "sites": [["Zn", "2a", 0, 0, 0], ["Zn", "4d", 0, 0.5, 0.25], ["Be", "2b", 0, 0, 0.5], ["Se", "8i", 0.2342, 0.2342, 0.3815]], "relaxed_in": "r²SCAN", "starting_structure": "a calculated one from the Alexandria database"}, "values": {"host_band_gap_eV": 3.59, "stable_charges": [2, 0, -2], "further_charges_may_be_stable": true, "transition_levels": [{"charges": "+2/0", "above_valence_band_eV": 1.67, "below_conduction_band_eV": 1.93}, {"charges": "0/-2", "above_valence_band_eV": 3.16, "below_conduction_band_eV": 0.43}]}, "ground_state": {"method": "r²SCAN", "program": "our DFT code", "energy_above_hull_meV_per_atom": 10, "magnetic_order": "none"}, "notes_on_the_results": {"notes": ["VASP then ran DD-RSH-CAM on six of the defect's structures and on the perfect cell, with the atoms held. Those are the states that were stable in r²SCAN or might become so, and the hybrid hasn't tested any other charge. The valence-band top is the perfect cell's highest level, moved by r²SCAN's step from its k-point to the true top, and the gap of 3.6 eV is DD-RSH-CAM's by our DFT code. DD-RSH-CAM's share of exact exchange falls from 100% at short range to 16% at long range, which is the inverse of the crystal's electronic permittivity, and is half way between at 0.4 Å.", "As the Fermi level rises through the gap, the defect's charge goes from +2 to 0, then −2. (+2/0) lies 1.67 eV above the valence-band top and 1.93 eV below the conduction-band bottom. It takes more than one electron at once (negative U), and there the charge +1 lies 0.38 eV higher. (0/−2) lies 3.16 eV above the valence-band top and 0.43 eV below the conduction-band bottom. It takes more than one electron at once, but there the charge −1 lies 0.09 eV higher, so near that a negative U isn't shown.", "Counting from the valence-band top, the study from r²SCAN's energies, in HSE06's gap of 3.0 eV, has (+2/0) at 1.25 eV; (0/−2) at 2.57 eV. That puts (+2/0) 1.73 eV and (0/−2) 0.40 eV below HSE06's conduction-band bottom.", "At a charge of +2, its nearest Be (at first 2.25 Å away) moves about 0.6 Å outwards, and its 3 nearest Zn (at first 2.45 Å away) move about 0.55 Å outwards. At a charge of 0, its nearest Be (at first 2.25 Å away) moves about 0.55 Å outwards, and its 3 nearest Zn (at first 2.45 Å away) move about 0.55 Å inwards. At a charge of −2, one Zn atom nearby moves 1.5 Å towards the site, and then has 1 Be at 2.32 Å, 2 Se at 2.82 Å and 2 Zn at 2.88 to 3.08 Å, while one other Zn atom moves 0.9 Å towards the site."]}, "run_times": {"this_property": ["Our DFT code, r²SCAN DFPT permittivity and Born charges with their ground state (8 atoms, 5×5×5 k-mesh, further k-points of its own for the field's response): 10 s on 16 vCPUs (AMD EPYC).", "Our DFT code, RPA@r²SCAN dielectric matrix at one q-point with its ground state (8 atoms, 4 k-points, 708 empty bands, 150 eV screening cutoff): 11 s on 16 vCPUs (AMD EPYC).", "Our DFT code, DD-RSH-CAM single point (8 atoms, 75 k-points): 39 s on 16 vCPUs (AMD EPYC).", "Our DFT code, r²SCAN single point (8 atoms, 75 k-points): 7 s on 4 vCPUs (AMD EPYC).", "Our DFT code, HSE06 single point (8 atoms, 75 k-points): 23 s on 16 vCPUs (AMD EPYC).", "Our DFT code, r²SCAN single point with band energies (8 atoms, 147 k-points, bands at 4 k-points): 8 s on 4 vCPUs (AMD EPYC).", "Our DFT code, r²SCAN DFPT Γ-point phonons, permittivity and Born charges with their ground state (8 atoms, 5×5×5 k-mesh, further k-points of its own for the field's response): 26 s on 16 vCPUs (AMD EPYC).", "pydefect, finite-size charge corrections, 27 runs: 2 to 3 s each on 4 vCPUs (AMD EPYC), summing to 61 s.", "Its runs, timed or not, include those on the perfect crystal, and the semilocal search for the defect's structures."]}}